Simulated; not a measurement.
{"formula": "LaMoN3", "space_group": "Pm", "property": "orbital make-up of the electronic states", "method": {"name": "r²SCAN, with Löwdin's projections of the states", "program": "our DFT code", "known_error": "In our tests on 61 crystals, our DFT code and VASP agreed within 0.05 eV on a centre and 1 point on a share nine times in ten, but another choice of orbitals often changes a share by 10 to 60% of itself, and typically moves a centre by 0.1 eV, or by 0.3 for an early metal's d and 0.7 for a metal's p."}, "notes": ["Our DFT code projects the states on free atoms' orbitals, made orthogonal by Löwdin's method, and our own script averages over energy, so counts and shares are approximate.", "A shell's centre is the mean energy of the middle 80% of its filled states, over all its element's atoms, and its marks are the means around their 10% and 90% points. Its count includes its share of the bonds, so a formally empty shell has one too.", "What a shell has below the lowest energy that is counted, as in the 2s bands of N, O and F, is left out, so its count can be short.", "Energies are from the valence-band top, and states are counted down to −12 eV. A shell may have gaps between its marks, so its centre is a mean and needn't be a level. Weight in a distant band can pull a mark far out, and the centre too.", "The shares of the highest filled and the lowest empty state are means over any states that are degenerate with them. Those within 0.3 eV can differ, since a flatter band nearby can outweigh that state.", "The rest of the states lies in shells that aren't named, such as most elements' outer s, or in no orbital, as between the atoms. Most metals' empty p shells aren't projected on, so their neighbours' counts and shares take in part of that weight.", "The d shell of La is wide enough to take in part of the neighbours' states, so its weight in the filled states can be too high.", "The f shell of La is empty in the free atom, so its count is mixed in from other states, and its weight in the filled states depends much on the projection.", "r²SCAN puts the empty f levels of La too low, so their share of the lowest empty states can be too high."], "caution": "The crystal's structure or ground state is in some doubt; see the notes after the results.", "values": {"filled_shells": {"La 5d": {"electrons_per_atom": 1.3, "centre_eV": -3.27, "lower_mark_eV": -5.2, "upper_mark_eV": -1.1}, "La 4f": {"electrons_per_atom": 0.2, "centre_eV": -2.01, "lower_mark_eV": -4.3, "upper_mark_eV": -0.6}, "Mo 4d": {"electrons_per_atom": 3.7, "centre_eV": -4.4, "lower_mark_eV": -5.5, "upper_mark_eV": -2.4}, "N 2p": {"electrons_per_atom": 3.9, "centre_eV": -2.92, "lower_mark_eV": -5.2, "upper_mark_eV": -0.9}}, "shares_within_0.3_eV_of_the_valence_band_top_percent": {"N 2p": 84, "La 5d": 7, "La 4f": 6, "Mo 4d": 1, "the rest": 2}, "shares_within_0.3_eV_of_the_conduction_band_bottom_percent": {"Mo 4d": 56, "N 2p": 32, "La 4f": 6, "La 5d": 5, "the rest": 2}, "shares_of_the_highest_filled_state_percent": {"N 2p": 85, "La 4f": 8, "La 5d": 6, "the rest": 1}, "shares_of_the_lowest_empty_state_percent": {"Mo 4d": 58, "N 2p": 30, "La 4f": 6, "La 5d": 4, "the rest": 2}}, "structure": {"cell": {"a": 5.812, "b": 3.885, "c": 6.004, "beta": 95.61}, "sites": [["La", "1a", 0, 0, 0], ["La", "1a", 0.4703, 0, 0.5178], ["Mo", "1b", -0.0046, 0.5, 0.4954], ["Mo", "1b", 0.5189, 0.5, 0.0073], ["N", "1a", 0.032, 0, 0.4168], ["N", "1a", 0.5366, 0, 0.9291], ["N", "1b", 0.2478, 0.5, 0.7153], ["N", "1b", 0.3307, 0.5, 0.2221], ["N", "1b", 0.7553, 0.5, 0.6546], ["N", "1b", 0.8168, 0.5, 0.1545]], "relaxed_in": "r²SCAN", "starting_structure": "a calculated one from the Alexandria database"}, "ground_state": {"method": "r²SCAN", "program": "our DFT code", "energy_above_hull_meV_per_atom": 12, "magnetic_order": "none"}, "notes_on_the_results": {"notes": ["The remaining notes are on the crystal's structure and ground state.", "The crystal lies 12 meV per atom above another structure of this formula, one from the Materials Project in space group C2/c.", "In r²SCAN, a gap as narrow as this crystal's is often half the real one, or less."]}, "run_times": {"this_property": ["Our DFT code, r²SCAN single point with density of states (10 atoms, 200 k-points, 1,400-point k-mesh for the density of states): 38 s on 16 vCPUs (Intel Xeon)."]}}